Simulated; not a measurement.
{"formula": "ThIrGa", "space_group": "P-62m", "property": "Mössbauer parameters", "of": {"nucleus": "193Ir"}, "method": {"name": "r²SCAN", "program": "dft", "known_error": "These runs use's own PAW data, which differ from the ground state's."}, "notes": ["Spin–orbit coupling is left out, which can move the gradients at and beside Th and Ir. In our tests it moved some heavy elements' by next to nothing, and Bi's in Bi₂Se₃ by over half."], "caution": "The crystal's structure or ground state is in some doubt; see the notes after the results.", "structure": {"cell": {"a": 7.223, "c": 4.093}, "sites": [["Th", "3f", 0.416, 0, 0], ["Ir", "1a", 0, 0, 0], ["Ir", "2d", "1/3", "2/3", 0.5], ["Ga", "3g", 0.7677, 0, 0.5]], "relaxed_in": "r²SCAN", "starting_structure": "a calculated one from the Materials Project"}, "values": {"sites": {"Ir1": {"isomer_shift_mm_per_s": 0.72, "quadrupole_splitting_mm_per_s": -1.67, "Vzz_1e21_V_per_m2": -10.8, "asymmetry": 0, "Vzz_axis": "along c"}, "Ir2": {"isomer_shift_mm_per_s": 2.0, "quadrupole_splitting_mm_per_s": 4.97, "Vzz_1e21_V_per_m2": 32.2, "asymmetry": 0, "Vzz_axis": "along c"}}, "mean_isomer_shift_mm_per_s": 1.57}, "ground_state": {"method": "r²SCAN", "program": "dft", "energy_above_hull_meV_per_atom": 0, "magnetic_order": "none"}, "notes_on_the_results": {"notes": ["The parameters are for atoms at rest. Velocities are for the γ ray of 73 keV. The splitting has the sign of eQVzz, for the ground level's tabulated quadrupole moment Q of +751 mb (Stone, IAEA, INDC(NDS)-0833, 2021). A site's number counts its element's sites in the structure's order.", "By Löwdin's projections in the DFT code, Ir1's d orbitals hold 7.98 electrons, and dxy + dx²−y² − (dxz + dyz)/2 − dz² is +0.05, with z along the axis of Vzz; Ir2's d orbitals hold 8.00 electrons, and dxy + dx²−y² − (dxz + dyz)/2 − dz² is +0.03, with z along the axis of Vzz. These counts move charge from anions to cations, so they compare only between sites with like neighbours, and to about 0.03 electron. A positive imbalance makes Vzz more positive, but uneven p orbitals, which aren't counted, often outweigh it.", "The isomer shift is against Ir metal, from the density at the nucleus by a straight line that is fitted to the measured shifts of 7 sites. So few sites make the known error itself unsure, and five of them are complex ions, which we calculated in salts of our own choice.", "The remaining notes are on the crystal's structure and ground state.", "Learned potentials relaxed some other structures of this formula and put them higher, and DFT didn't calculate them, so one may still be lower."]}, "run_times": {"this_property": ["r²SCAN single point with electric field gradients (9 atoms, 2,880 k-points): 2.7 min on 4 vCPUs (Intel Xeon).", "r²SCAN single point with electric field gradients on a coarser k-mesh as a check (9 atoms, 1,296 k-points): 1.9 min on 4 vCPUs (Intel Xeon).", "r²SCAN single point (9 atoms, 588 k-points): 28 s on 4 vCPUs (AMD EPYC).", "Together these used 20 vCPU-minutes."]}}